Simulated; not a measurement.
{"formula": "AgMg2GaS4", "space_group": "I-42m", "property": "point defect", "of": {"defect": "Ga on Mg's site"}, "method": {"name": "HSE06 supercell at one k-point, with the atoms held where r²SCAN left them after a search in PBEsol, and corrected for its size", "program": "VASP 6.6.1, with our DFT code for the band gap and the permittivities, and pydefect 0.10.1 for the correction", "known_error": "This sort of defect wasn't checked systematically, but donors' levels deeper than 0.1 eV were 0.3 eV from measured ones on average, and anion vacancies' 0.5 eV."}, "notes": ["Charges from +1 to −1 were calculated, in a supercell of 48 atoms whose images lie 10.5 Å apart. There, at one mean-value k-point, away from Γ, VASP relaxed nine defect structures with PBEsol, and then, with r²SCAN, the best at each charge that the defect held. A relaxation stops, often at its first step in the second functional, once it is predicted to gain under 4 meV more in the first or 8 meV in the second, and that gain is counted. One that runs out of steps may have up to 50 meV left. The size correction (after Kumagai and Oba) uses a static permittivity of 7.3.", "Only the nearest neighbours are listed, so longer bonds may be left out.", "The remaining notes are on the crystal's structure and ground state.", "r²SCAN puts Cu's and Ag's filled d levels too high, so such a compound's gap is typically 0.6 to 1.1 eV too narrow, and can close."], "caution": "Some of these results are doubtful; see the notes after them.", "values": {"host_band_gap_eV": 3.27, "stable_charges": null, "transition_levels": [{"charges": "+1/-1", "above_valence_band_eV": null, "below_conduction_band_eV": null}]}, "structure": {"cell": {"a": 5.737, "c": 10.749}, "sites": [["Ag", "2a", 0, 0, 0], ["Mg", "4d", 0, 0.5, 0.25], ["Ga", "2b", 0, 0, 0.5], ["S", "8i", 0.2285, 0.2285, 0.3763]], "relaxed_in": "r²SCAN", "starting_structure": "a calculated one from the Alexandria database"}, "ground_state": {"method": "r²SCAN", "program": "our DFT code", "energy_above_hull_meV_per_atom": 12, "magnetic_order": "none"}, "notes_on_the_results": {"notes": ["VASP then ran HSE06 on four of the defect's structures and on the perfect cell, with the atoms held. Those are the states that were stable in r²SCAN or might become so, and the hybrid hasn't tested any other charge. The valence-band top is the perfect cell's highest level, moved by r²SCAN's step from its k-point to the true top, and the gap of 3.3 eV is HSE06's by our DFT code.", "As the Fermi level rises through the gap, the defect's charge seems to go from +1 to −1. (+1/−1) isn't settled: at a charge of 0, the study in r²SCAN, with self-interaction taken out, traps its electron, and the hybrid binds it less than that study does, and by under 0.6 eV if at all, on a structure from that study. Whatever that state's energy, the charges +1 and −1 cross 2.94 eV above the valence-band top and 0.32 eV below the conduction-band bottom, so the donor level is at least that deep. The charge of −1 may not be stable at all, since the state at a charge of 0 may lie lower.", "Counting from the valence-band top, the study from r²SCAN's energies, in the same gap, has (+1/0) at 2.53 eV; (0/−1) unsettled at 3.26 eV. That study's energy at a charge of 0 isn't plain r²SCAN's, whose self-interaction tends to spread a carrier. The trapped electron's energy is taken from its orbital, as calculated in the same structure without that carrier. Not all of that study's levels are settled.", "At a charge of +1, it has 4 S at 2.32 Å, where Mg had 4 S at 2.45 Å. At a charge of −1, it has 3 S at 2.50 to 2.58 Å, 1 Ag at 2.76 Å and 1 Mg at 2.87 Å, where Mg had 4 S at 2.45 Å (of which 1 S is now 3.78 Å away), and lies 1.5 Å off the site.", "With self-interaction taken out, the study in r²SCAN traps an electron 0.74 eV from the conduction-band bottom, at a charge of 0. Methods can differ by half an eV or more on such a carrier, even on one structure.", "These further numbers aren't settled. A state at a charge of 0 isn't counted, since a carrier is bound less than in r²SCAN with its self-interaction taken out. If it is counted, then by HSE06's own states, at +1, 0 and −1, the metastable (+1/0) lies 0.29 eV below the conduction-band bottom.", "HSE06 often makes so wide a gap too narrow, by a few tenths of an eV or, in the widest, by over 2 eV, so levels may lie further from one edge or both than is given, and one just inside the true gap may be missed."]}, "run_times": {"this_property": ["Our DFT code, r²SCAN single point (8 atoms, 75 k-points): 8 s on 4 vCPUs (Intel Xeon Platinum 8488C).", "Our DFT code, HSE06 single point with band energies (8 atoms, 75 k-points, bands at 1 k-point): 30 s on 16 vCPUs (AMD EPYC).", "Our DFT code, r²SCAN single point with band energies (8 atoms, 5×5×5 k-mesh, bands at 4 k-points): 5 s on 4 vCPUs (Intel Xeon 6975P-C).", "Our DFT code, r²SCAN DFPT Γ-point phonons, permittivity and Born charges with their ground state (8 atoms, 5×5×5 k-mesh, further k-points of its own for the field's response): 43 s on 4 vCPUs (AMD EPYC 9R45).", "pydefect, finite-size charge corrections, 14 runs: 2 to 4 s each on 4 vCPUs, summing to 36 s.", "Its runs, timed or not, include those on the perfect crystal, and the semilocal search for the defect's structures."]}}